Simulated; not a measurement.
{"fragment": "COOH", "formula": "CHO2", "face": "Ir(100)", "about": "Part of a network of reactions for the thermal atomic layer deposition of Ir on itself. The slab was cut from the crystal at rev-vdW-DF2's lattice (a = 3.859 Å), and is 7.7 Å thick, with its lowest 60% of atoms held. In rev-vdW-DF2 its surface energy is 22% above that of the lowest face that was tried, (111). In rev-vdW-DF2's tests of this slab with Cl, CO and an adatom, a finer k-mesh than the energies' moved an energy of adsorption by up to 0.009 eV (0.5%), a wider cell (where the site was the same) by 0.02 eV (0.9%), and more held layers by 0.06 eV (3.3%), where the percentages are of those energies' mean size. This face is as it was cut. A real clean Ir(100) takes on a denser, nearly hexagonal top layer, which many adsorbates undo, and which wasn't calculated.", "method": "Plane-wave PAW DFT. rev-vdW-DF2 made the structures and vibrations, from starts that learned potentials proposed, and r²SCAN+rVV10, optB88-vdW and RPBE are single points on those structures. optB88-vdW is close kin to rev-vdW-DF2, so their agreement shows little, and RPBE has no dispersion, so it binds large fragments too weakly. A star marks what is adsorbed. Each fragment is alone in its cell on a clean face, where a film that grows is crowded and rough. Energies are electronic, with no zero-point energy unless they say so. The slab is Ir80, with its lowest 48 atoms held, in a cell of 1.19 nm² by 25 Å, with a dipole correction. Its k-mesh is 2×2 shifted for structures and 3×3 shifted for energies, which are extrapolated from a Gaussian smearing of 0.2 eV. Each energy had a search for lower electronic states. rev-vdW-DF2's also tested for a magnet, and the other methods have spin only where it found one. Free molecules and solids were relaxed in rev-vdW-DF2 too, in cells and meshes of their own, and each method has one cutoff for them and the slab. Atoms count as bonded within 1.22 times the sum of their covalent radii plus 0.1 Å, and hollows of different stacking aren't told apart. Wavenumbers are with the slab held still, so by the reduced mass the stretch of a bond to one of its atoms is too low, by up to about half where that atom is much the lighter.", "search": "The learned potential PET-MAD relaxed 112 starts, which were made by docking it at random sites. It then tried 64 changes to the lowest. Another learned potential relaxed 144 more starts. DFT relaxed 2 of the proposed structures.", "known_errors": ["Against 9 binding energies of H, O and small molecules on Ru, Rh and Ir, derived from measurements, the mean absolute error was 0.33 eV (29% of the mean size) in rev-vdW-DF2, 0.49 (43%) in r²SCAN+rVV10, 0.33 (29%) in optB88-vdW and 0.29 (25%) in RPBE. In rev-vdW-DF2, all of them were too strong. RPBE's error is mostly that of NH₃ and two alkanes, which it binds too weakly or not at all. In rev-vdW-DF2, 7 differences between them of over 0.2 eV (0.61 on average) were 25% off, and 100% had the right sign. So rev-vdW-DF2 missed our pass mark (0.2 eV and 25%, with differences under 50% off and 85% right in sign). Trends between faces are barely tested. No measured case had a halogen, a precursor or a large ligand, or was on Mo or a compound.", "A random 75 early fragments were searched again, about three times as hard and from another seed. In rev-vdW-DF2 that found a state over 0.1 eV lower (3% of a mean formation energy) in 6 of them, by at most 0.8 eV. The larger ones among them had had about 50 to 65 starts on PET-MAD, where later ones have 112."], "first_starts_that_became_something_else_on_PET-MAD": {"CO* + OH*": 7, "CO2* + H*": 7}, "formation_energy_eV": {"reaction": "2 H2O(g) + CH4(g) → COOH* + 3.5 H2(g)", "rev-vdW-DF2": 0.81, "r²SCAN+rVV10": 0.85, "optB88-vdW": 0.75, "RPBE": 1.65, "range": "0.90 eV, 89% of their mean size (0.10 eV without RPBE)", "signs": "agree"}, "in_rev-vdW-DF2": {"bonded": "O to 1 Ir; C to 1 Ir", "bonds_to_the_slab_Å": {"O1–Ir(s)": [2.13], "C2–Ir(s)": [1.99]}, "own_bonds_Å": {"O1–C2": 1.27, "C2–O3": 1.33, "O3–H4": 0.98}, "bader_charge_e": -0.24, "bader_charges_e": {"O1": -1.04, "C2": 1.28, "O3": -1.07, "H4": 0.58}, "work_function_eV": {"clean": 5.81, "with_it": 5.74}, "d_band_centre_of_the_bonded_atoms_when_clean_eV": -2.02, "largest_move_of_a_slab_atom_Å": 0.1, "wavenumbers_cm-1": "53 136 165 290 380 498 588 716 1136 1245 1440 3558", "poses_and_their_eV_above_it_on_the_structures_mesh": [["O to 1 Ir; C to 1 Ir", 0.0], ["O to 2 Ir; C to 2 Ir", 0.21]], "structure_Å": "O1 0.00 0.00 2.07; C2 0.00 -1.26 1.92; O3 0.01 -1.97 3.05; H4 0.01 -2.92 2.80; Ir(s) 0.00 0.77 0.08; Ir(s) 0.00 -2.03 0.09"}, "run_times": ["a search for a fragment's poses with the learned potential PET-MAD (84 atoms): 516 s on 16 vCPUs (AMD EPYC).", "relaxations with a learned potential, and not DFT (84 atoms): 20 s on one shared H100.", "rev-vdW-DF2 relaxation of a slab, 3 runs (80 to 84 atoms): 58 to 176 s each on 16 vCPUs (AMD EPYC, Intel Xeon).", "rev-vdW-DF2 single point on a slab, with a search for lower electronic states, 3 runs (80 to 84 atoms): 29 to 854 s each on 16 vCPUs (AMD EPYC, Intel Xeon).", "r²SCAN+rVV10 single point on a slab, with a search for lower electronic states, 2 runs (80 to 84 atoms): 193 to 392 s each on 16 vCPUs (AMD EPYC, Intel Xeon).", "optB88-vdW single point on a slab, with a search for lower electronic states, 2 runs (80 to 84 atoms): 49 to 95 s each on 16 vCPUs (AMD EPYC, Intel Xeon).", "RPBE single point on a slab, with a search for lower electronic states, 2 runs (80 to 84 atoms): 56 to 62 s each on 16 vCPUs (AMD EPYC).", "rev-vdW-DF2 force constants of an adsorbate by finite differences in the DFT code (84 atoms): 721 s on 16 vCPUs (AMD EPYC)."]}